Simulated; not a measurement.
{"formula": "Ba4Ru3O10", "space_group": "Cmce", "property": "relaxed structure and ground state", "method": {"name": "r²SCAN0", "program": "dft", "in_general": "The crystal is relaxed with density functional theory in a plane-wave PAW code, using r²SCAN0, a hybrid of r²SCAN with a quarter of exact exchange, with spin. DFT starts from a learned potential's guess (PET-MAD or PET-OMat) where that lies near the starting structure, and from the starting structure too where the guess goes far. A few collinear magnetic orders are tried wherever a moment survives, and the relaxation keeps the starting symmetry unless such an order lowers it. All this is at 0 K, for perfectly ordered crystals, without zero-point energy, spin–orbit coupling, a Hubbard U or long-range dispersion forces. Here r²SCAN relaxes each crystal first and searches its magnetic orders. r²SCAN0 then relaxes it again on a coarser k-mesh, and its energy is corrected to the usual mesh by the change that r²SCAN shows between the two. In HSE06, where we tested it, that leaves an error of about 2 meV per atom in an insulator, and up to 20 in a metal. Where both functionals give a crystal no moments and a gap of over 0.15 eV, and r²SCAN shows that the coarser mesh displaces its structure, that is corrected in the same way."}, "values": {"volume_Å3_per_atom": 14.75, "density_g_per_cm3": 6.71, "formation_energy_eV_per_atom": -2.208, "band_gap_eV": 2.7, "least_direct_gap_eV": 2.88, "magnetic_order": "ferrimagnetic", "net_spin_moment_μB_per_formula_unit": 0.0, "largest_atomic_spin_moment_μB": 1.48}, "structure": {"cell": {"a": 5.782, "b": 13.178, "c": 13.161}, "sites": [["Ba", "8f", 0, 0.0323, 0.3607], ["Ba", "8f", 0, 0.2392, 0.1108], ["Ru", "4a", 0, 0, 0], ["Ru", "8f", 0, 0.1276, 0.8503], ["O", "8e", 0.25, 0.3751, 0.25], ["O", "8f", 0, 0.0304, 0.1531], ["O", "8f", 0, 0.2314, 0.3527], ["O", "16g", 0.2261, 0.1108, 0.9638]], "relaxed_in": "r²SCAN0", "starting_structure": "a calculated one from the Materials Project", "before_relaxation": {"space_group": "Cmce", "cell": {"a": 5.823, "b": 13.325, "c": 13.107}, "sites": [["Ba", "8f", 0, 0.0352, 0.3616], ["Ba", "8f", 0, 0.2403, 0.1118], ["Ru", "4a", 0, 0, 0], ["Ru", "8f", 0, 0.1233, 0.8515], ["O", "8e", 0.25, 0.3796, 0.25], ["O", "8f", 0, 0.034, 0.1518], ["O", "8f", 0, 0.2334, 0.353], ["O", "16g", 0.2308, 0.1099, 0.9651]]}}, "notes_on_the_results": {"notes": ["Relaxed Ba₄Ru₃O₁₀: space group Cmce, 34 atoms in the primitive cell, 14.75 Å³ per atom, 6.71 g/cm³", "Neighbours: Ba1 has 10 O at 2.63 to 2.99 Å. Ba2 has 10 O at 2.72 to 3.19 Å [1 more O at 3.42 Å]. Ru1 has 6 O (4 at 2.02 and 2 at 2.05 Å) [RuO₆ octahedron, angles 81 to 99°]. Ru2 has 6 O at 1.86 to 2.08 Å [RuO₆ octahedron, uneven bonds, angles 82 to 96°]. O1 has 2 Ru at 1.96 Å (178° apart) and 4 Ba (2 at 2.92 and 2 at 2.94 Å). O2 and O4 have 2 Ru at 2.00 to 2.08 Å (78 to 80° apart) and 4 Ba at 2.72 to 2.99 Å. O3 has 1 Ru at 1.86 Å and 4 Ba (1 at 2.63, 2 at 2.93 and 1 at 3.19 Å). The shortest Ru–Ru distance is 2.59 Å, Ba–Ru 3.42 Å and Ba–Ba 3.76 Å.", "Formation energy: −2.208 eV per atom, from bcc Ba (space group Im-3m), hcp Ru (space group P6_3/mmc) and O₂ molecules.", "Magnetism: ferrimagnetic, with no net moment. Spins are opposed in half of the Ru1–Ru2 pairs at 2.59 Å. The pairs that O bridges at over 140° are Ru–O–Ru at 3.91 Å (178°), all opposed. The moments within atomic spheres, whose radii are about 0.4 of each atom's shortest bond and so grow with it, are Ru1 0.60; Ru2 0.99 and −1.48; O1 −0.15; O2 ±0.07; O3 ±0.22; O4 0.06 and −0.02 μB. This order is the lowest that a search in r²SCAN found from 13 collinear starts. r²SCAN0 didn't give both parallel and opposed spins in states that can be compared, so no energy between orders is given. In r²SCAN itself, the best order with opposed spins lies 25 meV per magnetic atom below parallel spins. The parallel state has little or no gap there.", "This state shifts atoms by up to 0.06 Å, which is averaged out in the structure above. Before that averaging, half of Ru2 has 6 O at 1.86 to 2.09 Å and half has 6 O at 1.86 to 2.08 Å.", "r²SCAN had relaxed the crystal to 14.78 Å³ per atom.", "Band gap (r²SCAN0): 2.70 eV, from the top of the valence bands at the zone-boundary point k = (0, 1, 0) in the spin of the positive moments to the bottom of the conduction bands at a point near k = (0.42, 0, 0) in the other. The least direct gap within one spin is 2.88 eV, at Γ. On this structure r²SCAN's gap is 0.28 eV, from the zone-boundary point k = (0, 1, 0) to Γ, and its least direct gap within one spin is 0.35 eV. Here k is in the reciprocal axes of the conventional cell."]}, "run_times": {"this_calculation": ["The learned potential PET-MAD, first guess at the structure, which DFT may not use (34 atoms): 12 s on 4 vCPUs (AMD EPYC).", "r²SCAN single point, 15 runs (spin-polarised): from 14 s (34 atoms, 48 k-points, light settings) to 3.3 min (68 atoms, 54 k-points, light settings) on 16 vCPUs, summing to 12 min.", "r²SCAN single point, 7 runs: from 16 s (34 atoms, 48 k-points, light settings) to 3.0 min (34 atoms, 48 k-points, spin-polarised, light settings) on 4 vCPUs, summing to 9.8 min.", "r²SCAN relaxation, 2 runs (34 atoms, 80 k-points): 46 s (9 steps) and 76 s (spin-polarised, 10 steps) on 16 vCPUs (AMD EPYC).", "r²SCAN relaxation (34 atoms, 48 k-points, spin-polarised, 6 steps): 2.6 min on 4 vCPUs (Intel Xeon 6975P-C).", "r²SCAN0 single point, 2 runs (34 atoms, 12 k-points, spin-polarised): 2.2 to 11 min each on 16 vCPUs.", "r²SCAN0 single point (34 atoms, 24 k-points, spin-polarised): 2.3 min on 32 vCPUs (AMD EPYC).", "PBEsol+U single point, 7 runs (34 atoms, 12 k-points, spin-polarised): 19 to 61 s each on 4 vCPUs, summing to 5.1 min.", "PBEsol+U search for the lowest filling of the orbitals, 2 runs (34 atoms, 12 k-points, spin-polarised, light settings): 9.6 to 20 min each on 4 vCPUs (Intel Xeon).", "PBEsol+U single point (34 atoms, 12 k-points, spin-polarised): 1.9 min on 4 vCPUs (Intel Xeon).", "r²SCAN0 single point, 2 runs (34 atoms, 12 k-points, spin-polarised): 7.2 to 11 min each on 16 vCPUs (AMD EPYC).", "r²SCAN0 relaxation, 2 runs (34 atoms, 12 k-points, spin-polarised): 43 min (9 steps) and 86 min (11 steps) on 16 vCPUs.", "r²SCAN single point with band energies, 2 runs (34 atoms, 80 k-points, spin-polarised): 76 s (bands at 16 k-points) and 4.4 min (bands at 72 k-points) on 16 vCPUs (Intel Xeon).", "r²SCAN0 single point with band energies (34 atoms, 24 k-points, bands at 2 k-points, spin-polarised): 5.4 min on 32 vCPUs (Intel Xeon).", "Together these used 55 vCPU-hours."]}}